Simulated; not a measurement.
{"formula": "Ca2N", "space_group": "R-3m", "property": "relaxed structure and formation energy", "method": {"name": "r²SCAN+rVV10", "program": "dft", "known_error": "On layered crystals in our tests, it missed measured formation enthalpies by 0.08 eV per atom and volumes by 1.9% on average. Its competing phases and elements may have used any of our builds. Put on one zero, their energies agreed within 0.13 meV per atom in nine of ten, but about one magnetic run in fifty ended in another state."}, "notes": ["A learned potential took the relaxation's first steps, and DFT finished it. No distortion of lower symmetry was looked for, except any that an order of spins or orbitals brings, so the crystal may be unstable against one.", "The hull is built from a list of measured and predicted phases of these elements, in the same method. Most of those were relaxed by a learned potential and then loosely by DFT, which in a few left the potential's cell as it was.", "The states at the Fermi level are averaged over about 0.1 eV.", "The formation energy is relative to fcc Ca and N₂ molecules."], "values": {"formation_energy_eV_per_atom": -0.931, "energy_above_hull_meV_per_atom": 0, "cohesive_energy_eV_per_atom": 4.01, "band_gap_eV": 0.0, "states_at_fermi_level_per_eV_per_atom": 0.27, "unenhanced_sommerfeld_coefficient_mJ_per_K2_per_mol_of_atoms": 0.63, "density_g_per_cm3": 2.2, "volume_Å3_per_atom": 23.68, "magnetic_order": "none", "dimensions_of_bonding": 2, "is_polar": false, "nearest_neighbours_Å": {"Ca–N": 2.41}, "neighbours": {"Ca": "3 N at 2.41 Å [CaN₃, with angles of 96°]", "N": "6 Ca at 2.41 Å [NCa₆ octahedron, angles 84 to 96°]"}, "shortest_distances_of_other_pairs_Å": {"Ca–Ca": 3.24}, "lowest_mixture_of_other_formulas": [{"formula": "Ca3N2", "space_group": "Ia-3", "share_of_atoms": 0.556, "formation_energy_eV_per_atom": -0.999, "structure_is_from": "the Materials Project"}, {"formula": "Ca3N", "space_group": "P6_3/mcm", "share_of_atoms": 0.444, "formation_energy_eV_per_atom": -0.67, "structure_is_by_analogy": true}], "energy_above_that_mixture_meV_per_atom": -78}, "measured": ["Measured at 298 K: a = 3.627 Å and c = 18.972 Å (Baker et al., Acta Crystallographica E, 2001; COD 2200084). The relaxed volume is 1.4% smaller. In the measured cell, the relaxed fractional coordinates put every atom within 0.05 Å of its measured place.", "The measured bulk modulus is 45 ± 4 GPa, compressed without a pressure medium, at room temperature, by x-ray diffraction under pressure, on a powder (Vajenine et al., Comptes Rendus Chimie, 2005).", "The measured work function is 3.5 eV, on the (001) face (quoted by Inoshita et al., arXiv:1708.01048, 2017).", "Measured: volume 24.02 Å³/atom (298 K, diffraction)."], "structure": {"cell": {"a": 3.58, "c": 19.207}, "sites": [["Ca", "6c", 0, 0, 0.2685], ["N", "3a", 0, 0, 0]], "relaxed_in": "r²SCAN+rVV10", "before_relaxation": {"source": "a measured one from the Crystallography Open Database", "space_group": "R-3m", "cell": {"a": 3.627, "c": 18.972}, "sites": [["Ca", "6c", 0, 0, 0.2663], ["N", "3a", 0, 0, 0]]}}, "notes_on_the_results": {"notes": ["Through its 3 N, Ca shares edges with 3 Ca, and corners with 9 Ca (Ca–N–Ca 96 to 180°).", "The strongest bonds, judged by their lengths, form layers, and the shortest contact between those is Ca–Ca at 4.42 Å.", "Another structure of this formula, one built by analogy with a form of Eu₂N, in space group Fd-3m, lies 15 meV per atom above the crystal.", "The relaxed crystal is itself among the listed phases, one from the Materials Project, and the Materials Project or the COD lists a sample in its space group.", "No moments survive from a start with parallel spins. The first, coarse run had moments, which died in the relaxation."]}, "run_times": {"relaxation_and_ground_state": ["r²SCAN+rVV10 single point, 3 runs (3 atoms): from 4 s (196 k-points, spin-polarised) to 5 s (500 k-points, light settings) on 4 vCPUs (Intel Xeon), summing to 13 s.", "r²SCAN+rVV10 relaxation, 2 runs (3 atoms, 5 steps): 8 s (578 k-points, spin-polarised) and 24 s (3,200 k-points) on 4 vCPUs.", "r²SCAN+rVV10 single point with band energies (3 atoms, 722 k-points, bands at 300 k-points): 6 s on 4 vCPUs (AMD EPYC 9R45).", "Together these used 3.4 vCPU-minutes."]}}